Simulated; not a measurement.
{"formula": "Ca2Ir5Ga4", "space_group": "Fmmm", "property": "Mössbauer parameters", "of": {"nucleus": "193Ir"}, "method": {"name": "r²SCAN", "program": "dft", "known_error": "These runs use's own PAW data, which differ from the ground state's."}, "notes": ["Spin–orbit coupling is left out, which can move the gradients at and beside Ir. In our tests it moved some heavy elements' by next to nothing, and Bi's in Bi₂Se₃ by over half.", "The line was fitted to shifts from −2.26 to +0.26 mm/s, so one outside that range may be further off."], "structure": {"cell": {"a": 5.657, "b": 9.612, "c": 14.788}, "sites": [["Ca", "8i", 0, 0, 0.3775], ["Ir", "4a", 0, 0, 0], ["Ir", "8e", 0.25, 0.25, 0], ["Ir", "8f", 0.25, 0.25, 0.25], ["Ga", "16m", 0, 0.1575, 0.131]], "relaxed_in": "r²SCAN", "starting_structure": "a calculated one from the Alexandria database"}, "values": {"sites": {"Ir1": {"isomer_shift_mm_per_s": -0.1, "quadrupole_splitting_mm_per_s": 2.26, "Vzz_1e21_V_per_m2": 13.6, "asymmetry": 0.7, "Vzz_axis": "along a"}, "Ir2": {"isomer_shift_mm_per_s": -0.36, "quadrupole_splitting_mm_per_s": -3.32, "Vzz_1e21_V_per_m2": -21.4, "asymmetry": 0.19, "Vzz_axis": "at 51° to its shortest bond (to Ga)"}, "Ir3": {"isomer_shift_mm_per_s": 0.28, "quadrupole_splitting_mm_per_s": -5.8, "Vzz_1e21_V_per_m2": -37.3, "asymmetry": 0.24, "Vzz_axis": "along a"}}, "mean_isomer_shift_mm_per_s": -0.06}, "ground_state": {"method": "r²SCAN", "program": "dft", "energy_above_hull_meV_per_atom": 75, "magnetic_order": "none"}, "notes_on_the_results": {"notes": ["The parameters are for atoms at rest. Velocities are for the γ ray of 73 keV. The splitting has the sign of eQVzz, for the ground level's tabulated quadrupole moment Q of +751 mb (Stone, IAEA, INDC(NDS)-0833, 2021). A site's number counts its element's sites in the structure's order.", "By Löwdin's projections in the DFT code, Ir1's d orbitals hold 8.10 electrons, and dxy + dx²−y² − (dxz + dyz)/2 − dz² is −0.21, with z along the axis of Vzz; Ir2's d orbitals hold 8.14 electrons, and dxy + dx²−y² − (dxz + dyz)/2 − dz² is +0.27, with z along the axis of Vzz; Ir3's d orbitals hold 8.20 electrons, and dxy + dx²−y² − (dxz + dyz)/2 − dz² is +0.22, with z along the axis of Vzz. These counts move charge from anions to cations, so they compare only between sites with like neighbours, and to about 0.03 electron. A positive imbalance makes Vzz more positive, but uneven p orbitals, which aren't counted, often outweigh it.", "The isomer shift is against Ir metal, from the density at the nucleus by a straight line that is fitted to the measured shifts of 7 sites. So few sites make the known error itself unsure, and five of them are complex ions, which we calculated in salts of our own choice."]}, "run_times": {"this_property": ["r²SCAN single point with electric field gradients (11 atoms, 980 k-points): 2.6 min on 4 vCPUs (Intel Xeon).", "r²SCAN single point with electric field gradients on a coarser k-mesh as a check (11 atoms, 448 k-points): 53 s on 4 vCPUs (Intel Xeon).", "r²SCAN single point (11 atoms, 448 k-points): 85 s on 4 vCPUs (Intel Xeon).", "Together these used 20 vCPU-minutes."]}}